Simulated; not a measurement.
{"formula": "Cr(SO4)2", "space_group": "P1", "property": "magnetic ground state among collinear orders", "method": {"name": "r²SCAN+U (U = 1 eV on Cr)", "program": "dft", "known_error": "On oxides and halides with a U in our tests, it told rightly whether a magnet has a net moment or is an antiferromagnet in 158 of 184, missed measured ordered moments by 0.3 μB on average, and gave an order to 10 of 11 that really have none. Its competing phases and elements may have used any of our builds. Put on one zero, their energies agreed within 0.13 meV per atom in nine of ten, but about one magnetic run in fifty ended in another state."}, "notes": ["The moments are spins alone, and a site's is that within a sphere whose radius is about 0.4 of its atom's shortest bond.", "A label such as Cr2 counts that element's sites, in the structure's order.", "In our tests on oxides, the gap in r²SCAN with a U missed measured ones by 0.5 eV on average, and was about as often too wide as too narrow.", "With a U, an order of the d orbitals can distort a crystal far more than it really does."], "caution": "Some of these results are doubtful; see the notes after them.", "structure": {"cell": {"a": 8.047, "b": 8.139, "c": 8.737, "alpha": 91.03, "beta": 116.88, "gamma": 119.6}, "sites": [["Cr", "1a", 0, 0, 0], ["Cr", "1a", 0.01, 0.5042, 0.5197], ["Cr", "1a", 0.4212, 0.6998, 0.1294], ["S", "1a", 0.1999, 0.316, 0.8196], ["S", "1a", 0.2258, 0.4033, 0.3225], ["S", "1a", 0.4956, 0.8779, 0.8278], ["S", "1a", 0.4989, 0.0959, 0.3106], ["S", "1a", 0.9229, 0.811, 0.3213], ["S", "1a", 0.9315, 0.6092, 0.8175], ["O", "1a", 0.027, 0.3391, 0.6757], ["O", "1a", 0.0638, 0.986, 0.4722], ["O", "1a", 0.0709, 0.2343, 0.1529], ["O", "1a", 0.077, 0.1112, 0.8253], ["O", "1a", 0.0776, 0.3789, 0.3912], ["O", "1a", 0.1637, 0.7019, 0.9792], ["O", "1a", 0.2755, 0.4397, 1], ["O", "1a", 0.2887, 0.5919, 0.2707], ["O", "1a", 0.3114, 0.0738, 0.1416], ["O", "1a", 0.3254, 0.7108, 0.6526], ["O", "1a", 0.3876, 0.374, 0.8034], ["O", "1a", 0.4196, 0.4097, 0.451], ["O", "1a", 0.4338, 0.0096, 0.8463], ["O", "1a", 0.4518, 0.0471, 0.4481], ["O", "1a", 0.5222, 0.7764, 0.973], ["O", "1a", 0.5636, 0.9669, 0.2595], ["O", "1a", 0.6818, 0.7102, 0.2812], ["O", "1a", 0.6936, 0.3038, 0.3624], ["O", "1a", 0.7128, 0.9704, 0.8389], ["O", "1a", 0.7799, 0.408, 0.7947], ["O", "1a", 0.8634, 0.7428, 0.8358], ["O", "1a", 0.9203, 0.8439, 0.1555], ["O", "1a", 0.9639, 0.6362, 0.6574], ["O", "1a", 0.9696, 0.6557, 0.3502]], "relaxed_in": "r²SCAN+U (U = 1 eV on Cr)", "starting_structure": "a calculated one from the Materials Project"}, "values": {"magnetic_order": "ferromagnetic", "kind_of_order_is_decided_in_this_method": true, "net_moment_μB_per_formula_unit": 2.0, "magnetisation_T": 0.17, "site_moments_μB": {"Cr2": 1.93, "Cr3": 1.68, "Cr1": 2.36, "O6": -0.05, "O7": -0.07, "O15": -0.04, "O3": -0.06, "O23": -0.08, "O10": -0.04, "O13": -0.03, "O20": -0.04, "O11": -0.05, "O8": -0.05, "O17": -0.1, "O16": -0.07, "O18": -0.04, "O5": -0.06, "O2": -0.08, "O14": -0.05, "O12": -0.06}, "list_of_orders_from_another_structure_or_filling": [{"order": "parallel spins", "energy_meV_per_magnetic_atom": 0}, {"order": "spins opposed in none of the Cr2–Cr3 pairs at 4.52 Å, half of the Cr1–Cr3 pairs at 4.74 Å, none at 4.85 Å and none of the Cr2–Cr3 pairs at 5.44 Å", "energy_meV_per_magnetic_atom": 13.5}, {"order": "spins opposed in none of the Cr2–Cr3 pairs at 4.52 Å, half of the Cr1–Cr3 pairs at 4.74 Å, none at 4.85 Å and all of the Cr2–Cr3 pairs at 5.44 Å", "energy_meV_per_magnetic_atom": 15.3}, {"order": "spins opposed in all of the Cr2–Cr3 pairs at 4.52 Å, none of the Cr1–Cr3 pairs at 4.74 Å, none at 4.85 Å and none of the Cr2–Cr3 pairs at 5.44 Å", "energy_meV_per_magnetic_atom": 19.9}]}, "ground_state": {"method": "r²SCAN+U", "program": "dft", "energy_above_hull_meV_per_atom": 79}, "notes_on_the_results": {"notes": ["By their coarse meshes of k-points, the list's energies can be several meV off.", "The runs in the list of orders had another structure, spin state or filling of the orbitals than the ground state, so their energies don't measure the coupling of its spins.", "The crystal's relaxation began in space group R3 with 33 atoms in the primitive cell, and didn't keep that symmetry.", "This is the lowest state found from 35 collinear starts. The list's distances and energies, per Cr, are from rougher runs with fewer k-points, on one structure close to the final one. With the two compared states relaxed and with the full k-points, the best other state (spins opposed in all of the Cr2–Cr3 pairs at 4.52 Å, none of Cr1–Cr3 at 4.74 Å, all at 4.85 Å and all of Cr2–Cr3 at 5.44 Å) lies 25 meV per Cr higher. The list leaves out further states, from +16.1 up.", "The starting structure's symmetry leaves electrons in a partly filled degenerate level, so strains that split it were tried too, and led to this state.", "Parallel spins gain 23 meV per Cr on leaving the crystal's symmetry, under which the electrons share a degenerate level's orbitals equally. That comes from filling some of those orbitals rather than others, together with the distortion, and mostly from the filling if the atoms hardly move.", "The electrons with a U may settle in several states, and this is the lowest that a search found in this cell. The orbitals with a U have less symmetry than the starting structure, and the atoms were free to follow."]}}